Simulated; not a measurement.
{"formula": "Rh", "space_group": "Fm-3m", "property": "the elastic constants, and the bulk, shear and Young's moduli", "method": {"name": "small strains, starting from the crystal as relaxed in r²SCAN", "program": "our DFT code", "run_in": "r²SCAN", "as_run": ["Our DFT code strained the relaxed crystal, in r²SCAN."], "in_general": "The cell is strained slightly along each independent direction, its atoms are relaxed, and the elastic constants are read from the stresses, in the ground state's own method and magnetic order. The moduli are Hill's means for a dense polycrystal at 0 K. They say how a perfect crystal gives at first, and nothing of when it yields or breaks. Our DFT code, VASP or ABINIT gives the forces and stresses, and our own scripts fit the constants to them. Outside our DFT code they also relax the atoms, and they correct VASP's stress for its cutoff."}, "notes": ["Our DFT code strained the relaxed crystal, in r²SCAN."], "values": {"bulk_modulus_in_GPa": 284, "shear_modulus_in_GPa": 162, "Young's_modulus_in_GPa": 409}, "structure": {"cell": {"a": 3.8}, "sites": [["Rh", "4a", 0, 0, 0]], "relaxed_in": "r²SCAN", "starting_structure": "a measured one from the Crystallography Open Database"}, "notes_on_the_results": {"notes": ["Elastic constants in GPa (atoms relaxed under strains of about 2%): C₁₁ = 447, C₁₂ = 202, C₄₄ = 196.", "A polycrystal, by Hill's mean: bulk modulus 284 GPa, shear modulus 162 GPa, Young's modulus 409 GPa, Poisson's ratio 0.26."]}, "run_times": {"this_calculation": ["Our DFT code, r²SCAN relaxation in a fixed cell for the elastic constants, 2 runs (1 atom, 30×30×30 k-mesh, 1 step): 8 to 10 s each on 16 vCPUs (Intel Xeon)."]}}